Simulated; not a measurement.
{"formula": "Pb2HgCrO6", "space_group": "P-1", "property": "surface energy and band edges", "of": {"face": "(0 0 1)", "termination": "O, with PbO at 1.30 Å beneath it as cut"}, "method": {"name": "r²SCAN+rVV10 on a slab, with HSE06 for the band edges that are marked so", "program": "dft", "known_error": "In our tests on ten faces, ionisation energies were on average 0.4 eV off in HSE06 and 0.8 in r²SCAN, and up to 1.1 and 1.7 too low (MgO), and seven faces' affinities 0.3 and 0.4 eV off on average, and up to 0.9 and 1.2; the surface energy is untested."}, "notes": ["Layers, chains or molecules can stay where the learned potential left them, with forces under the limit, so the outer atoms' moves are unsure.", "The cut isn't flat, but goes round some atoms.", "The slab is bare and stoichiometric. A learned potential (PET-OMat) chose its cut and starting positions, from which r²SCAN+rVV10 relaxed it, with its middle held. A reconstruction may have been missed.", "The remaining notes are on the crystal's structure and ground state.", "The gap in r²SCAN+rVV10 is typically 20 to 30% too narrow, by our tests."], "structure": {"cell": {"a": 6.474, "b": 7.152, "c": 7.609, "alpha": 91.83, "beta": 92.36, "gamma": 111.58}, "sites": [["Pb", "2i", 0.1787, 0.2487, 0.3932], ["Pb", "2i", 0.221, 0.2453, 0.8657], ["Hg", "2i", 0.3134, 0.7999, 0.3669], ["Cr", "2i", 0.2995, 0.7351, 0.8519], ["O", "2i", 0.0537, 0.8906, 0.3678], ["O", "2i", 0.1622, 0.8898, 0.8701], ["O", "2i", 0.1584, 0.5501, 0.7097], ["O", "2i", 0.326, 0.6379, 0.0395], ["O", "2i", 0.4181, 0.2735, 0.625], ["O", "2i", 0.45, 0.1482, 0.2163]], "relaxed_in": "r²SCAN+rVV10", "starting_structure": "a measured one from the Crystallography Open Database", "slab": {"atoms": 60, "thickness_A": 22.8, "surface_cell": {"a": 6.47, "b": 7.15, "gamma": 111.6}}}, "values": {"surface_energy_J_per_m2": 0.37, "ionisation_energy_eV": 6.57, "electron_affinity_eV": 4.59, "ionisation_energy_hse06_eV": 6.95, "electron_affinity_hse06_eV": 4.19, "gap_at_face_eV": 1.98, "tensile_surface_stress_averaged_over_directions_N_per_m": 0.2, "outer_atoms_move_out_from_slab_middle_A": {"O": -0.13}}, "ground_state": {"method": "r²SCAN+rVV10", "program": "dft", "energy_above_hull_meV_per_atom": 0, "magnetic_order": "none"}, "notes_on_the_results": {"notes": ["The cut breaks only long contacts, 4.6 Hg–O (2.73 Å) and 4.6 Pb–O (2.79 Å) per nm², for the two new faces together.", "The values leave out spin–orbit coupling, which takes the crystal's gap from 1.98 to 2.00 eV, and can move both band edges."]}, "run_times": {"this_property": ["The learned potential PET-OMat, first guess at the structure, which DFT may not use (20 atoms): 13 s on 4 vCPUs (AMD EPYC).", "The learned potential PET-OMat, screening and relaxations of candidate slabs, 3 runs (at most 128 atoms): from 2.1 min (1 face) to 12 min (16 faces) on 16 vCPUs (AMD EPYC), summing to 18 min.", "r²SCAN+rVV10 relaxation in a fixed cell, 6 runs (cell with vacuum): from 39 s (60 atoms, 9 k-points, 9 steps) to 1.9 min (100 atoms, 6 k-points, 6 steps) on 16 vCPUs, summing to 8.3 min.", "r²SCAN+rVV10 single point, 12 runs: from 9 s (20 atoms, 48 k-points) to 96 s (60 atoms, 12 k-points, cell with vacuum) on 16 vCPUs (Intel Xeon), summing to 7.5 min.", "r²SCAN+rVV10 single point with band energies, 4 runs: from 8 s (20 atoms, 36 k-points, bands at 1 k-point) to 2.5 min (100 atoms, 8 k-points, bands at 17 k-points, cell with vacuum) on 16 vCPUs, summing to 4.5 min.", "r²SCAN+rVV10 single point with band energies (20 atoms, 24 k-points, bands at 1 k-point): 23 s on 4 vCPUs (Intel Xeon).", "HSE06 single point with band energies (20 atoms, 36 k-points, bands at 4 k-points): 51 s on 16 vCPUs (Intel Xeon).", "HSE06 single point, 3 runs (4 k-points, cell with vacuum): from 55 s (40 atoms) to 2.2 min (60 atoms) on 16 vCPUs (Intel Xeon), summing to 4.2 min.", "Together these used 11 vCPU-hours.", "These runs were for 3 cuts of its faces together."]}}